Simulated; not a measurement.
{"formula": "Mg4Ir7As6", "space_group": "Im-3m", "property": "surface energy and work function", "of": {"face": "(1 1 0)", "terminations": ["Mg2IrAs2, with 2 Ir at 1.44 Å beneath it as cut", "2 Ir, with 2 As at 0.37 Å beneath it as cut"]}, "method": {"name": "r²SCAN on a slab", "program": "dft", "known_error": "In our r²SCAN tests, work functions were 0.2 eV too low on average and up to 0.7 (37 faces of 16 crystals), and five elements' mean surface energies within 21% of measurement; compounds' are untested."}, "notes": ["The surface stress is rough: in our test on one face of a metal, it went from 0.8 to 1.9 N/m with the mesh and the thickness.", "The cut breaks 12.9 Ir–As (2.53 to 2.55 Å), 12.9 Mg–As (2.92 Å), 12.9 Mg–Ir (2.87 Å) and 4.3 Ir–Ir (2.87 Å) bonds per nm², for the two new faces together.", "The slab's two sides differ, so its energy and stress are their means, and any pair of numbers is in the order of the terminations.", "The slab is bare and stoichiometric. A learned potential (PET-OMat) chose its cut and starting positions, from which r²SCAN relaxed it, with its middle held. A reconstruction may have been missed, and no other thickness was tried.", "The values leave out spin–orbit coupling."], "values": {"mean_surface_energy_J_per_m2": 1.33, "work_function_eV": [3.68, 4.83], "mean_tensile_surface_stress_averaged_over_directions_N_per_m": 0.5, "outer_atoms_move_out_from_slab_middle_A": [{"Ir": -0.47, "As": -0.01, "Mg": -0.16}, {"Ir": -0.35}]}, "structure": {"cell": {"a": 8.116}, "sites": [["Mg", "8c", 0.25, 0.25, 0.25], ["Ir", "2a", 0, 0, 0], ["Ir", "12d", 0.25, 0, 0.5], ["As", "12e", 0.3145, 0, 0]], "relaxed_in": "r²SCAN", "starting_structure": "a measured one from the Crystallography Open Database", "slab": {"atoms": 34, "thickness_A": 11.5, "surface_cell": {"a": 7.03, "b": 7.03, "gamma": 109.5}}}, "ground_state": {"method": "r²SCAN", "program": "dft", "energy_above_hull_meV_per_atom": 6, "magnetic_order": "none"}, "run_times": {"this_property": ["The learned potential PET-OMat, first guess at the structure, which DFT may not use (17 atoms): 9 s on 4 vCPUs (Intel Xeon).", "The learned potential PET-OMat, screening and relaxations of candidate slabs, 3 runs (at most 112 atoms): from 69 s (1 face) to 3.9 min (7 faces) on 16 vCPUs (AMD EPYC), summing to 6.3 min.", "r²SCAN relaxation in a fixed cell, 4 runs (cell with vacuum): from 55 s (51 atoms, 25 k-points, 6 steps) to 1.8 min (85 atoms, 16 k-points, 5 steps) on 16 vCPUs (AMD EPYC), summing to 5.0 min.", "r²SCAN single point, 6 runs: from 42 s (17 atoms, 784 k-points) to 88 s (51 atoms, 49 k-points, cell with vacuum) on 16 vCPUs, summing to 6.4 min.", "r²SCAN single point (17 atoms, 700 k-points): 2.3 min on 4 vCPUs (AMD EPYC).", "Together these used 4.9 vCPU-hours.", "These runs were for 4 cuts of its faces together."]}}